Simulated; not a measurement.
{"formula": "Ag6CuS4", "space_group": "C2", "property": "orbital make-up of the electronic states", "method": {"name": "r²SCAN, with Löwdin's projections of the states", "program": "our DFT code", "known_error": "In our tests on 61 crystals, our DFT code and VASP agreed within 0.05 eV on a centre and 1 point on a share nine times in ten, but another choice of orbitals often changes a share by 10 to 60% of itself, and typically moves a centre by 0.1 eV, or by 0.3 for an early metal's d and 0.7 for a metal's p."}, "notes": ["Our DFT code projects the states on free atoms' orbitals, made orthogonal by Löwdin's method, and our own script averages over energy, so counts and shares are approximate.", "A shell's centre is the mean energy of the middle 80% of its filled states, over all its element's atoms, and its marks are the means around their 10% and 90% points. Its count includes its share of the bonds, so a formally empty shell has one too.", "Energies are from the Fermi level, and states are counted down to −12 eV, or −17 for S 3p. A shell may have gaps between its marks, so its centre is a mean and needn't be a level. Weight in a distant band can pull a mark far out, and the centre too.", "Densities of states are of both spins, and are converged to about 5%, except beside narrow peaks and in dips. Those at the Fermi level are averaged over about 0.1 eV, so beside a steep edge they take in its tail.", "The rest of the states lies in shells that aren't named, such as most elements' outer s, or in no orbital, as between the atoms. Most metals' empty p shells aren't projected on, so their neighbours' counts and shares take in part of that weight."], "structure": {"cell": {"a": 13.014, "b": 6.499, "c": 5.228, "beta": 111.23}, "sites": [["Ag", "2a", 0, 0, 0], ["Ag", "2b", 0, 0.5659, 0.5], ["Ag", "4c", 0.1625, 0.9016, 0.5571], ["Ag", "4c", 0.1637, 0.2668, 0.8817], ["Cu", "2a", 0, 0.4569, 0], ["S", "4c", 0.1268, 0.7091, 0.9483], ["S", "4c", 0.1335, 0.2639, 0.3584]], "relaxed_in": "r²SCAN", "starting_structure": "a calculated one from the Alexandria database"}, "values": {"filled_shells": {"Ag 4d": {"electrons_per_atom": 9.8, "centre_eV": -3.85, "lower_mark_eV": -5.2, "upper_mark_eV": -2.3}, "Cu 3d": {"electrons_per_atom": 9.7, "centre_eV": -2.34, "lower_mark_eV": -4.1, "upper_mark_eV": -0.9}, "S 3p": {"electrons_per_atom": 4.9, "centre_eV": -3.26, "lower_mark_eV": -5.8, "upper_mark_eV": -0.5}}, "states_at_the_fermi_level_per_eV_per_atom": 0.39, "mean_states_per_eV_per_atom_in_ranges_from_the_fermi_level": {"−1.5 to 0 eV": 0.72, "−0.3 to 0 eV": 0.62, "0 to 0.3 eV": 0.26, "0 to 1.5 eV": 0.075}, "shares_at_the_fermi_level_percent": {"S 3p": 61, "Ag 4d": 23, "Cu 3d": 11, "the rest": 5}, "states_at_the_fermi_level_per_eV_per_atom_of_its_element": {"Ag 4d": 0.16, "Cu 3d": 0.49, "S 3p": 0.65}}, "ground_state": {"method": "r²SCAN", "program": "our DFT code", "energy_above_hull_meV_per_atom": 81, "magnetic_order": "none"}, "notes_on_the_results": {"notes": ["Within 1.5 eV of the Fermi level the density of states, per eV and atom and averaged over about 0.1 eV, is highest (0.92) at −1.25 eV. Within 1.5 eV of the Fermi level it is lowest (0.006) at +0.60 eV."]}, "run_times": {"this_property": ["Our DFT code, r²SCAN single point with density of states (11 atoms, 252 k-points, 2,016-point k-mesh for the density of states): 2.7 min on 16 vCPUs (Intel Xeon)."]}}